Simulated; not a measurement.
{"material": "amorphous HfO₂", "defect": "Pt in place of Hf", "method": "These results are calculated by density functional theory, in the hybrid HSE06 unless a key names another functional. The film is modelled by 6 periodic cells, with no surface, which were chosen from 12 for a low energy and a wide gap. First the learned potential PET-MAD-S 1.6 quenched them from the melt at about 70 K/ps, with springs to keep hot anions from pairing. r²SCAN then aged each by keeping whichever of over 100 local disturbances lowered it, and r²SCAN+rVV10 relaxed it to zero stress. Plain r²SCAN then relaxed its atoms once more. Each site is a random Hf atom of a cell. The film only relaxes about the defect, and isn't melted or annealed with it, so an impurity that was there during growth may be bonded otherwise. Our plane-wave PAW DFT code relaxed each charge at fixed volume and spin, first in r²SCAN (500 eV) from distorted starts and from the neighbouring charges' structures, and then in HSE06 (450 eV) from the best of those, at Γ. Spin–orbit coupling and zero-point motion are left out. Charged cells have Kumagai and Oba's correction, and vertical levels that of Gake et al., both in our own code, with the film's dielectric constants from perturbation theory in r²SCAN, at Γ in one to three of its cells.", "known_error": "In our tests, mostly on vacancies, H and main-group guests in oxides and nitrides, a site's thermodynamic level in HSE06 moved by 0.05 eV in VASP at the same structures (root mean square), by 0.2 in a cell four times as large, and by 0.2 with 60% more starts, which moved a mean of six sites by 0.1. Most hardly moved, and a few by 1 eV or more. Those starts moved HSE06's vertical levels by 0.4 eV, and formation energies in both HSE06 and r²SCAN by 0.2, apart from two sites in Si₃N₄. Where we compared them, HSE06's gaps of such cells lay from about 1.5 eV under measured ones (SiO₂ and AlN) to about 1 over (Nb₂O₅), so whether a level near an edge is in a real film's gap isn't settled.", "check_against_measurements": "In HSE06, eleven vertical levels in amorphous oxides were 0.9 eV from measured absorption, photoemission and detrapping energies (root mean square), which misses our bar of 0.6, though an absorption also has the attraction that these leave out. The error in a change was 1.2 eV, against 2.1 for predicting none. HSE06's thermodynamic levels in two silicate glasses failed against redox potentials in melts: under 80% of pairs were in order, and changes were worse than predicting none. A melt compensates each charge and these cells don't, and the errors follow the defect's charge, by about 1 eV for each unit.", "definitions": "A level is the Fermi level at which two relaxed charges are equal in energy, whatever barrier lies between them. A vertical level keeps the atoms of its first charge, and has no attraction between electron and hole. Each method's edges are its own highest filled and lowest empty levels of the same cell with nothing added. They can be tail states, and they and the film's own traps can lie on the miscoordinated atoms that a fast quench leaves. U is the level at which a charge gains an electron less that at which it loses one. It is given only at sites where every carrier is on or beside the defect, and the spin on the Pt changes in both steps with no bond between anions made or broken, so its mean needn't be the difference of the mean levels. A carrier counts as spread if under about half of it lies in a sphere of 15 atoms' volume. So small a cell can't hold a shallow, hydrogen-like state. A state with no unpaired electron is spin-restricted. Each method has its own state of each charge, which is the lowest that it found, except that one with a spread carrier has to be 0.7 eV lower to count, and one with a carrier trapped elsewhere 0.5 eV. Charges that weren't tried can be lower, as the film itself can trap further carriers. A bond is any contact within 0.45 Å of the covalent radii's sum that no third atom bridges at over 80°. Formation energies have the Fermi level at the method's own valence edge, and exchange atoms with fcc Pt and hcp Hf. They leave out what the glass itself gained, where undoing the defect shows a gain. If the Pt held all the change, its formal valence would be the charge plus 4. An atom's spin or share is that in its Voronoi cell.", "charges_tried": ["+1", "0", "−1", "−2", "−3", "−4"], "site": "6 of 6", "place_angstrom": [10.05, 9.96, 1.89], "bonds_of_the_Hf_that_was_there_in_r2scan": "O at 1.94, O at 2.08, O at 2.11, O at 2.15, O at 2.17, O at 2.28, O at 2.35 Å", "the_host_cells_atoms_by_number_of_bonds_in_r2scan": {"Hf": {"5": 1, "6": 12, "7": 19, "8": 4}, "O": {"2": 3, "3": 42, "4": 25, "5": 2}}, "structure_before_relaxing_made_from_the_r2scan_host": {"lattice_angstrom": [[11.318, 0.218, -0.187], [0.216, 10.967, -0.018], [-0.187, -0.018, 10.689]], "positions_angstrom": {"Hf1": [10.1, 7.27, 6.88], "Hf2": [10.08, 7.34, -0.16], "Hf3": [4.22, 4.71, 1.27], "Hf4": [3.18, 8.56, 7.41], "Hf5": [4.3, 5.72, 5.97], "Hf6": [0.74, 1.91, 9.26], "Hf7": [3.31, 7.65, 10.53], "Hf8": [9.92, 6.94, 3.65], "Hf9": [4.31, 1.42, 3.61], "Hf10": [8.03, 4.73, 6.18], "Hf11": [7.99, 10.23, 10.1], "Hf12": [1.18, 5.61, 9.34], "Hf13": [7.8, 1.91, 4.42], "Hf14": [5.63, 3.45, 8.88], "Hf15": [8.94, 9.8, 5.06], "Hf16": [10.22, 3.78, 3.94], "Hf17": [-0.33, 9.79, 8.67], "Hf18": [8.78, 4.35, 9.51], "Hf19": [6.71, 10.39, 2.45], "Hf20": [6.57, 7.14, 8.35], "Hf21": [2.04, 3.28, 3.38], "Hf22": [1.45, 6.5, 2.17], "Hf23": [1.15, 5.49, 5.66], "Hf24": [7.9, 4.55, 2.11], "Hf25": [3.75, 8.6, 3.21], "Hf26": [6.62, 7.55, 4.53], "Hf27": [10.22, 2.08, 1.03], "Hf28": [1.9, 0.21, 1.03], "Hf29": [3.78, 1.9, 6.77], "Hf30": [4.54, -0.04, 9.56], "Hf31": [0.54, 1.5, 5.99], "Hf32": [6.94, 7.34, 1.05], "Hf33": [6.18, 10.42, 6.59], "Hf34": [1.08, 9.06, 5.13], "Hf35": [8.76, 1.84, 7.6], "O36": [9.69, 5.17, 2.56], "O37": [3.11, 9.21, 5.15], "O38": [9.78, 5.43, 5.28], "O39": [1.72, 8.12, 3.36], "O40": [7.88, 0.41, 6.14], "O41": [3.01, 9.28, 1.21], "O42": [3.91, 9.16, 9.28], "O43": [-0.02, 0.03, 1.91], "O44": [1.46, 3.71, 9.03], "O45": [4.67, 6.93, 7.61], "O46": [5.22, 1.12, 5.49], "O47": [6.82, 5.11, 8.75], "O48": [8.09, 9.11, 1.48], "O49": [5.84, 8.35, 2.53], "O50": [0.67, 3.43, 5.29], "O51": [7.43, 2.56, 8.99], "O52": [6.85, 9.63, 4.55], "O53": [2.89, 4.73, 4.82], "O54": [10.83, 1.2, 7.48], "O55": [6.56, 8.44, 6.69], "O56": [8.64, 3.49, 0.59], "O57": [6.64, 10.46, 8.54], "O58": [4.18, 3.32, 2.84], "O59": [8.41, 6.46, 7.53], "O60": [6.31, 1.42, 3.07], "O61": [10.65, 7.96, 8.67], "O62": [4.65, 7.15, 4.48], "O63": [10.56, 7.67, 1.81], "O64": [8.84, 0.55, 0.82], "O65": [4.28, 10.51, 7.26], "O66": [7.81, 4.04, 4.18], "O67": [8.43, 6.07, 0.42], "O68": [6.09, 5.48, 1.71], "O69": [6.28, 10.68, 0.41], "O70": [13.85, 1.58, 2.38], "O71": [8.97, 2.56, 2.78], "O72": [8.68, 7.77, 5.19], "O73": [9.27, 3.87, 7.57], "O74": [4.69, 10.48, 3.01], "O75": [0.48, 5.53, 3.71], "O76": [0.31, 5.68, 7.47], "O77": [3.1, 5.57, 10.33], "O78": [8.67, 10.98, 3.39], "O79": [-0.68, 5.29, -0.74], "O80": [1.95, 1.55, 7.47], "O81": [4.43, 3.86, 7.11], "O82": [10.03, 2.55, 9.59], "O83": [2.17, 4.61, 1.87], "O84": [4.95, 3.51, 10.67], "O85": [4.87, 1.65, 8.45], "O86": [10.4, 9.15, 3.78], "O87": [9.76, 2.22, 5.3], "O88": [2.78, 1.97, 4.98], "O89": [3.51, 6.84, 1.9], "O90": [2.57, 6.8, 6.28], "O91": [0.65, 10.94, 4.84], "O92": [10.21, 9.42, -0.15], "O93": [1.0, 6.91, 0.3], "O94": [5.38, 7.29, 10.3], "O95": [8.98, 0.03, 8.69], "O96": [7.32, 2.83, 6.29], "O97": [11.37, 7.46, 5.24], "O98": [12.01, 2.19, 11.05], "O99": [2.2, 7.41, 8.86], "O100": [10.13, 9.39, 6.61], "O101": [0.15, 2.76, 2.81], "O102": [7.8, 8.15, 9.74], "O103": [3.03, 0.9, 10.38], "O104": [7.86, 6.76, 3.06], "O105": [1.33, 9.34, 7.2], "O106": [0.72, -0.22, 9.83], "O107": [6.39, 5.84, 5.77], "Pt108": [10.05, 9.96, 1.89]}}, "gap_in_hse06_ev": 5.61, "gap_in_r2scan_ev": 4.49, "levels": [{"charges": "+1/0", "above_valence_edge_in_hse06_ev": 1.01, "below_conduction_edge_in_hse06_ev": 4.6, "above_valence_edge_in_r2scan_ev": 0.47}, {"charges": "0/−1", "above_valence_edge_in_hse06_ev": 3.06, "below_conduction_edge_in_hse06_ev": 2.55, "above_valence_edge_in_r2scan_ev": 2.32}, {"charges": "−1/−2", "above_valence_edge_in_hse06_ev": 2.48, "below_conduction_edge_in_hse06_ev": 3.13, "above_valence_edge_in_r2scan_ev": 1.75}, {"charges": "−2/−3", "above_valence_edge_in_hse06_ev": 3.66, "below_conduction_edge_in_hse06_ev": 1.95, "above_valence_edge_in_r2scan_ev": 2.65}, {"charges": "−3/−4", "above_valence_edge_in_hse06_ev": 3.48, "below_conduction_edge_in_hse06_ev": 2.13, "above_valence_edge_in_r2scan_ev": 2.65}, {"charges": "0/−2", "above_valence_edge_in_hse06_ev": 2.77, "below_conduction_edge_in_hse06_ev": 2.84, "above_valence_edge_in_r2scan_ev": 2.03}, {"charges": "−2/−4", "above_valence_edge_in_hse06_ev": 3.57, "below_conduction_edge_in_hse06_ev": 2.04, "above_valence_edge_in_r2scan_ev": 2.65}], "vertical_levels": [{"from_charge": "+1", "to_charge": "0", "above_valence_edge_in_hse06_ev": 2.09, "below_conduction_edge_in_hse06_ev": 3.52}, {"from_charge": "0", "to_charge": "+1", "above_valence_edge_in_hse06_ev": 0.13, "below_conduction_edge_in_hse06_ev": 5.48}, {"from_charge": "0", "to_charge": "−1", "above_valence_edge_in_hse06_ev": 4.9, "below_conduction_edge_in_hse06_ev": 0.71}, {"from_charge": "−1", "to_charge": "0", "above_valence_edge_in_hse06_ev": 1.29, "below_conduction_edge_in_hse06_ev": 4.32}, {"from_charge": "−1", "to_charge": "−2", "above_valence_edge_in_hse06_ev": 4.62, "below_conduction_edge_in_hse06_ev": 0.99}, {"from_charge": "−2", "to_charge": "−1", "above_valence_edge_in_hse06_ev": 1.23, "below_conduction_edge_in_hse06_ev": 4.39}, {"from_charge": "−2", "to_charge": "−3", "above_valence_edge_in_hse06_ev": 6.08, "below_conduction_edge_in_hse06_ev": -0.47, "notes_on_hse06": ["Here it lies within the conduction band."]}, {"from_charge": "−3", "to_charge": "−2", "above_valence_edge_in_hse06_ev": 1.7, "below_conduction_edge_in_hse06_ev": 3.91}, {"from_charge": "−3", "to_charge": "−4", "above_valence_edge_in_hse06_ev": 4.93, "below_conduction_edge_in_hse06_ev": 0.68}, {"from_charge": "−4", "to_charge": "−3", "above_valence_edge_in_hse06_ev": 2.3, "below_conduction_edge_in_hse06_ev": 3.31}], "u_by_charge_in_hse06_ev": {"0": 2.04, "−1": -0.58, "−2": 1.18, "−3": -0.17}, "states_in_hse06": [{"charge": "+1", "unpaired_electrons": 1, "carriers": "on or beside the defect", "lowest_of_the_charges_tried_at_fermi_levels": "below 1.01 eV", "formation_energy_in_r2scan_ev": 9.73, "correction_included_in_hse06_ev": 0.0, "bonds_of_the_added_Pt": "O at 1.88, O at 1.96, O at 1.97, O at 2.00, O at 2.01, O at 2.05 Å", "atoms_with_most_spin": [{"atom": "O43", "spin": 0.6, "from_the_added_atom_angstrom": 1.9, "bonds": "Pt at 1.88, Hf at 2.31, Hf at 2.44 Å"}, {"atom": "Pt108", "spin": 0.27}], "unpaired_electrons_tried_in_either_method": [1, 3, 5], "starts": {"HSE06": 3, "r²SCAN": 10}, "largest_force_ev_per_angstrom": 0.019, "relaxed_positions_of_atoms_that_moved_over_0.15_angstrom": {"Hf2": [10.25, 7.34, -0.03], "Hf17": [-0.25, 9.85, 8.52], "Hf19": [6.55, 10.42, 2.41], "Hf23": [1.17, 5.39, 5.79], "Hf27": [10.18, 2.22, 0.98], "Hf29": [3.65, 2.42, 6.67], "Hf30": [4.48, -0.01, 9.41], "O42": [3.73, 9.2, 9.37], "O43": [-0.25, 0.07, 2.05], "O46": [5.0, 1.27, 5.59], "O50": [0.58, 3.34, 5.38], "O53": [2.95, 4.32, 5.47], "O56": [8.7, 3.63, 0.53], "O57": [6.63, 10.68, 8.49], "O58": [4.09, 3.37, 3.02], "O61": [10.54, 8.12, 8.72], "O63": [10.81, 7.22, 1.88], "O64": [8.84, 0.64, 0.67], "O65": [4.34, 10.27, 7.32], "O67": [8.53, 6.23, 0.5], "O75": [0.81, 5.24, 3.79], "O81": [4.66, 4.11, 7.33], "O84": [5.0, 3.39, 10.79], "O85": [4.65, 1.76, 8.33], "O86": [10.17, 9.05, 3.49], "O88": [2.57, 1.81, 4.93], "O91": [0.51, 10.8, 4.79], "O92": [10.15, 9.4, 0.16], "O93": [1.17, 6.94, 0.28], "O100": [10.21, 9.39, 6.48], "O102": [7.65, 8.25, 9.72], "O107": [6.44, 5.93, 5.89], "Pt108": [9.71, 10.24, 1.89]}}, {"charge": "0", "unpaired_electrons": 0, "carriers": "on or beside the defect", "lowest_of_the_charges_tried_at_fermi_levels": "above 1.01 eV and below 2.77 eV", "formation_energy_in_r2scan_ev": 10.2, "bonds_of_the_added_Pt": "O at 1.96, O at 1.97, O at 1.98, O at 2.02, O at 2.05, O at 2.08 Å", "unpaired_electrons_tried_in_either_method": [0, 2, 4], "starts": {"HSE06": 1, "r²SCAN": 13}, "largest_force_ev_per_angstrom": 0.014, "relaxed_positions_of_atoms_that_moved_over_0.15_angstrom": {"Hf2": [10.26, 7.35, -0.03], "Hf17": [-0.29, 9.84, 8.53], "Hf23": [1.17, 5.39, 5.79], "Hf29": [3.66, 2.43, 6.65], "Hf30": [4.41, 0.02, 9.44], "O42": [3.73, 9.2, 9.37], "O43": [-0.19, 0.14, 1.92], "O44": [1.54, 3.68, 8.91], "O46": [5.01, 1.28, 5.59], "O50": [0.59, 3.36, 5.39], "O53": [2.97, 4.33, 5.46], "O57": [6.59, 10.7, 8.51], "O58": [4.11, 3.38, 3.01], "O61": [10.53, 8.1, 8.7], "O63": [10.82, 7.22, 1.87], "O64": [8.8, 0.64, 0.64], "O65": [4.33, 10.28, 7.32], "O67": [8.54, 6.23, 0.49], "O75": [0.84, 5.25, 3.79], "O81": [4.69, 4.12, 7.32], "O84": [4.99, 3.39, 10.78], "O85": [4.64, 1.77, 8.33], "O86": [10.19, 9.05, 3.48], "O88": [2.58, 1.83, 4.92], "O91": [0.51, 10.8, 4.81], "O92": [10.14, 9.39, 0.1], "O93": [1.18, 6.95, 0.27], "O100": [10.21, 9.39, 6.46], "O102": [7.62, 8.24, 9.71], "O103": [2.83, 0.89, 10.26], "Pt108": [9.71, 10.23, 1.84]}}, {"charge": "−1", "unpaired_electrons": 1, "carriers": "on or beside the defect", "formation_energy_in_r2scan_ev": 12.51, "correction_included_in_hse06_ev": 0.16, "bonds_of_the_added_Pt": "O at 1.96, O at 2.00, O at 2.08, O at 2.08, O at 2.27, O at 2.34 Å", "atoms_with_most_spin": [{"atom": "Pt108", "spin": 0.66}, {"atom": "O78", "spin": 0.13, "from_the_added_atom_angstrom": 2.3, "bonds": "Hf at 2.03, Hf at 2.11, Hf at 2.22, Pt at 2.27 Å"}, {"atom": "O92", "spin": 0.13, "from_the_added_atom_angstrom": 2.3, "bonds": "Hf at 2.05, Hf at 2.18, Hf at 2.22, Pt at 2.34 Å"}], "other_minima": [{"uncorrected_energy_over_this_in_hse06_ev": 0.09, "unpaired_electrons": 1}], "unpaired_electrons_tried_in_either_method": [1, 3], "starts": {"HSE06": 2, "r²SCAN": 15}, "largest_force_ev_per_angstrom": 0.042, "relaxed_positions_of_atoms_that_moved_over_0.15_angstrom": {"O63": [10.7, 7.3, 1.76], "O64": [8.9, 0.61, 0.67], "O78": [8.54, 11.1, 3.5], "O86": [10.36, 9.1, 3.59], "O93": [1.17, 7.0, 0.24], "Pt108": [9.87, 10.21, 1.89]}}, {"charge": "−2", "unpaired_electrons": 0, "carriers": "on or beside the defect", "lowest_of_the_charges_tried_at_fermi_levels": "above 2.77 eV and below 3.57 eV", "formation_energy_in_r2scan_ev": 14.27, "correction_included_in_hse06_ev": 0.52, "bonds_of_the_added_Pt": "O at 1.95, O at 2.02, O at 2.03, O at 2.05 Å", "unpaired_electrons_tried_in_either_method": [0, 2], "starts": {"HSE06": 1, "r²SCAN": 13}, "largest_force_ev_per_angstrom": 0.022, "relaxed_positions_of_atoms_that_moved_over_0.15_angstrom": {"Hf15": [9.03, 9.86, 4.94], "Hf27": [10.09, 1.99, 1.06], "O39": [1.81, 7.97, 3.45], "O43": [-0.19, 0.1, 1.84], "O48": [7.96, 9.09, 1.35], "O63": [10.58, 7.39, 1.77], "O64": [8.6, 0.75, 0.66], "O78": [8.56, 11.11, 3.47], "O86": [10.54, 9.13, 3.71], "O92": [10.3, 9.48, -0.25], "O93": [1.14, 6.98, 0.28], "Pt108": [10.77, 9.43, 1.71]}}, {"charge": "−3", "unpaired_electrons": 1, "carriers": "on or beside the defect", "formation_energy_in_r2scan_ev": 16.91, "correction_included_in_hse06_ev": 0.87, "bonds_of_the_added_Pt": "O at 1.99, O at 2.12, O at 2.25 Å", "atoms_with_most_spin": [{"atom": "Pt108", "spin": 0.7}, {"atom": "O43", "spin": 0.11, "from_the_added_atom_angstrom": 2.0, "bonds": "Pt at 1.99, Hf at 2.15, Hf at 2.17 Å"}, {"atom": "O92", "spin": 0.11, "from_the_added_atom_angstrom": 2.3, "bonds": "Hf at 2.06, Hf at 2.17, Hf at 2.21, Pt at 2.25 Å"}], "unpaired_electrons_tried_in_either_method": [1, 3], "starts": {"HSE06": 1, "r²SCAN": 15}, "largest_force_ev_per_angstrom": 0.029, "relaxed_positions_of_atoms_that_moved_over_0.15_angstrom": {"Hf4": [3.08, 8.6, 7.27], "Hf13": [7.64, 1.92, 4.51], "Hf15": [9.19, 9.89, 4.96], "Hf22": [1.42, 6.35, 2.09], "Hf27": [10.1, 2.16, 1.1], "Hf31": [0.38, 1.46, 6.06], "Hf34": [1.03, 9.12, 4.73], "O37": [3.04, 9.29, 4.96], "O39": [1.89, 7.69, 3.44], "O41": [3.17, 9.18, 1.13], "O43": [1.02, -0.81, 2.86], "O46": [5.35, 1.2, 5.41], "O54": [10.78, 1.35, 7.58], "O63": [10.73, 7.24, 1.75], "O65": [4.31, 10.56, 7.07], "O66": [7.67, 4.05, 4.26], "O75": [0.48, 5.31, 3.7], "O78": [8.51, 11.16, 3.55], "O82": [10.04, 2.67, 9.72], "O83": [2.14, 4.49, 1.79], "O86": [10.35, 8.99, 3.61], "O87": [9.65, 2.37, 5.42], "O89": [3.57, 6.74, 1.77], "O91": [-0.09, 10.8, 5.17], "O93": [1.2, 7.0, 0.22], "O96": [7.23, 2.88, 6.44], "O98": [11.91, 1.99, 11.14], "O100": [9.96, 9.33, 6.77], "O101": [0.13, 2.6, 2.93], "O103": [3.09, 0.79, 10.5], "O105": [1.29, 9.37, 7.01], "Pt108": [10.86, 10.55, 1.63]}}, {"charge": "−4", "unpaired_electrons": 0, "carriers": "on or beside the defect", "lowest_of_the_charges_tried_at_fermi_levels": "above 3.57 eV", "formation_energy_in_r2scan_ev": 19.56, "correction_included_in_hse06_ev": 1.47, "bonds_of_the_added_Pt": "O at 2.06, O at 2.08, Hf at 2.55, Hf at 2.96 Å", "unpaired_electrons_tried_in_either_method": [0, 2], "starts": {"HSE06": 1, "r²SCAN": 15}, "largest_force_ev_per_angstrom": 0.025, "relaxed_positions_of_atoms_that_moved_over_0.15_angstrom": {"Hf4": [3.07, 8.58, 7.24], "Hf6": [0.74, 1.82, 9.4], "Hf13": [7.64, 1.92, 4.54], "Hf15": [9.21, 9.91, 4.96], "Hf19": [6.86, 10.45, 2.45], "Hf22": [1.43, 6.36, 2.1], "Hf27": [9.97, 1.91, 1.12], "Hf28": [1.93, 0.1, 1.16], "Hf31": [0.35, 1.46, 6.07], "Hf34": [1.06, 9.16, 4.74], "O39": [1.88, 7.72, 3.43], "O41": [3.23, 9.21, 1.12], "O42": [3.87, 9.16, 9.11], "O43": [1.23, -0.67, 3.07], "O44": [1.36, 3.67, 9.2], "O46": [5.39, 1.22, 5.41], "O54": [10.78, 1.35, 7.61], "O60": [6.32, 1.55, 2.94], "O63": [10.73, 7.22, 1.76], "O64": [8.47, 0.68, 0.82], "O65": [4.31, 10.61, 7.08], "O66": [7.67, 4.04, 4.27], "O70": [14.02, 1.76, 2.2], "O75": [0.51, 5.29, 3.71], "O78": [8.53, 11.18, 3.56], "O82": [10.0, 2.59, 9.74], "O86": [10.37, 8.98, 3.63], "O87": [9.65, 2.39, 5.45], "O89": [3.57, 6.75, 1.78], "O91": [-0.15, 10.79, 5.21], "O93": [1.23, 7.01, 0.23], "O96": [7.25, 2.89, 6.47], "O98": [11.81, 1.89, 11.18], "O100": [9.94, 9.33, 6.79], "O101": [0.17, 2.52, 3.02], "O105": [1.28, 9.36, 6.97], "O106": [0.8, -0.29, 9.67], "Pt108": [11.26, 10.14, 1.51]}}]}